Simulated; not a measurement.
{"formula": "Cd2ZnTe3", "space_group": "Cc", "property": "point defect", "of": {"defect": "Te vacancy", "site": ["Te", "4a", 0.1423, 0.0843, 0.3832]}, "method": {"name": "HSE06 supercell at one k-point, with the atoms held where r²SCAN+rVV10 left them after a search in PBEsol, and corrected for its size", "program": "VASP 6.6.1, with our DFT code for the band gap and the permittivities, and pydefect 0.10.1 for the correction", "known_error": "Seven anion vacancies' levels were 0.5 eV from measured ones on average."}, "notes": ["Charges from +2 to −4 were calculated, in a supercell of 48 atoms whose images lie 11.9 Å apart. There, at one mean-value k-point, away from Γ, VASP relaxed 21 defect structures with PBEsol, and then, with r²SCAN+rVV10, the best at each charge that the defect held. A relaxation stops, often at its first step in the second functional, once it is predicted to gain under 4 meV more in the first or 8 meV in the second, and that gain is counted. One that runs out of steps may have up to 50 meV left. The size correction (after Kumagai and Oba) uses a static permittivity of 10.5 to 10.6 by axis. Of three sites it is on the one that is lowest at a charge of +2, by 0.02 and 0.03 eV in PBEsol. Its other charges were started only there, and on another site its levels may differ.", "Only the nearest neighbours are listed, so longer bonds may be left out.", "The remaining notes are on the crystal's structure and ground state.", "The gap in r²SCAN+rVV10 is typically 20 to 30% too narrow, by our tests.", "With spin–orbit coupling a gap in r²SCAN+rVV10 is usually too narrow, so it needn't be nearer the real one than the gap without."], "caution": "Some of these results are doubtful; see the notes after them.", "values": {"host_band_gap_eV": 1.76, "stable_charges": [2, 0, -2], "further_charges_may_be_stable": true, "transition_levels": [{"charges": "+2/0", "above_valence_band_eV": 0.9, "below_conduction_band_eV": 0.87}, {"charges": "0/-2", "above_valence_band_eV": 1.61, "below_conduction_band_eV": 0.16}]}, "structure": {"cell": {"a": 7.791, "b": 13.542, "c": 7.771, "beta": 109.16}, "sites": [["Cd", "4a", 0, 0.0845, 0], ["Cd", "4a", 0.0022, 0.2542, 0.4994], ["Zn", "4a", 0.0006, 0.4203, 0.9987], ["Te", "4a", 0.1166, 0.4253, 0.3602], ["Te", "4a", 0.1208, 0.2601, 0.8823], ["Te", "4a", 0.1423, 0.0843, 0.3832]], "relaxed_in": "r²SCAN+rVV10", "starting_structure": "a calculated one from the Alexandria database"}, "ground_state": {"method": "r²SCAN+rVV10", "program": "our DFT code", "energy_above_hull_meV_per_atom": 4, "magnetic_order": "none"}, "notes_on_the_results": {"notes": ["VASP then ran HSE06 on five of the defect's structures and on the perfect cell, with the atoms held. Those are the states that were stable in r²SCAN or might become so, and the hybrid hasn't tested any other charge. The valence-band top is the perfect cell's highest level, moved by r²SCAN's step from its k-point to the true top, and the gap of 1.8 eV is HSE06's by our DFT code. These values leave out spin–orbit coupling, which narrows the ground state's gap by 0.26 eV.", "As the Fermi level rises through the gap, the defect's charge goes from +2 to 0, then −2. (+2/0) lies 0.90 eV above the valence-band top and 0.87 eV below the conduction-band bottom. It takes more than one electron at once (negative U), and there the charge +1 lies 0.51 eV higher. (0/−2) lies 1.61 eV above the valence-band top and 0.16 eV below the conduction-band bottom. It takes more than one electron at once, but there the charge −1 lies 0.03 eV higher, so near that a negative U isn't shown.", "Counting from the valence-band top, the study from r²SCAN+rVV10's energies, in the same gap, has (+2/0) at 0.71 eV; (0/−2) at 1.43 eV.", "At a charge of +2, its nearest Zn (at first 2.64 Å away) moves about 0.65 Å outwards, and its 3 nearest Cd (at first 2.82 Å away) move about 0.65 Å outwards. At a charge of 0, its nearest Zn (at first 2.64 Å away) moves about 0.55 Å outwards, and its 3 nearest Cd (at first 2.82 Å away) move by up to 0.5 Å outwards and 0.9 Å inwards. At a charge of −2, one Cd atom nearby moves 1.3 Å towards the site, and then has 1 Zn at 2.63 Å, 2 Te at 3.01 to 3.08 Å and 1 Cd at 3.28 Å, while 2 other Cd atoms move 0.7 to 1.0 Å towards the site.", "That near the conduction-band bottom, and at so high a charge, (0/−2) may not lie in the gap at all, given the error of the correction for the cell's size."]}, "run_times": {"this_property": ["Our DFT code, r²SCAN single point, 2 runs (12 atoms): 16 s (3×3×3 k-mesh) and 49 s (108 k-points) on 4 vCPUs (AMD EPYC).", "Our DFT code, r²SCAN single point with band energies (12 atoms, 3×3×3 k-mesh, bands at 80 k-points): 20 s on 16 vCPUs (AMD EPYC).", "Our DFT code, r²SCAN single point with band energies, 2 runs (12 atoms): 19 s (3×3×3 k-mesh, bands at 5 k-points) and 30 s (60 k-points, bands at 4 k-points) on 4 vCPUs.", "Our DFT code, HSE06 single point (12 atoms, 36 k-points): 2.8 min on 16 vCPUs (AMD EPYC).", "Our DFT code, r²SCAN DFPT Γ-point phonons, permittivity and Born charges with their ground state (12 atoms, 4×4×4 k-mesh, 6×6×6 k-mesh for the density and further k-points of its own for the field's response): 3.5 min on 16 vCPUs (AMD EPYC).", "pydefect, finite-size charge corrections, 28 runs: 1 to 3 s each on 4 vCPUs (AMD EPYC), summing to 58 s.", "Its runs, timed or not, include those on the perfect crystal, and the semilocal search for the defect's structures."]}}